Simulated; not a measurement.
{"film": "amorphous Ga₂O₃", "defect": "one added H", "method": "Plane-wave PAW DFT in VASP 6.6.1, with the potentials In_d, Ga_d_GW, Zn, O and H, at 450 eV, in a periodic amorphous cell of about 72 metal atoms, made self-consistent at the one k-point (¼, ¼, ¼). Each run begins with a rough one in PBEsol, which in a charged cell gives a BRMIX warning, as it starts from neutral atoms. Every run is a single point at a structure that r²SCAN relaxed in our DFT code, in a cell that a learned potential had quenched. A defect's structure is a minimum from a search about one site. It needn't be the lowest there, nor its charge the stable one. The cell has one defect for about 100 O, and a uniform background cancels any charge. Its O are matched to the perfect film's by the least movement, which also names any vacant site, and a distance from the defect is from the nearest of that site and its H. r²SCAN and LAK are meta-GGAs, and HSE06 is a screened hybrid. A shift is a core electron's binding energy, as XPS sees it, less its element's mean in the perfect cell. An initial-state shift has no hole, and is that of the depth of r²SCAN's 1s level, for the metals too. A shift with the hole comes from the cost in total energy of taking an electron from one atom's O 1s, In 3d, Ga 2p or Zn 2p shell and out of the cell, while the valence electrons relax, without spin, and the atoms and the other core electrons are held. That cost less the 1s level's depth is set against its mean over eight O, or two atoms of that metal, drawn at random from the perfect cell, and the difference is added to the initial-state shift. A defect's cell is aligned with the perfect one on the levels of the half of the atoms that lie furthest from the defect. The atoms described are any hydroxyl's O, the nearest metal to any H on metal and, where electrons are trapped, the nearby metal or pair of metals whose spheres gain most s electrons in r²SCAN. Beside an H, those must also match the metals that hold the electrons in our DFT code. If that leaves no O or no metal, the most changed one is added, which is that within 4 Å whose 1s level the defect moves most, up or down. In, Ga and Zn count as bonded to O within 2.65, 2.35 and 2.5 Å, and to H within 2.45, 2.2 and 2.25, and H to O within 1.3.", "film's_making": "The film is modelled by 8 cubic, periodic and stoichiometric cells of 180 atoms, with no surface and no hydrogen of their own. A learned potential cooled each from a melt, at 10 K/ps from 1,900 to 700 K, at no pressure. r²SCAN relaxed the cells to zero pressure, though a cube keeps a shear stress of about 1 GPa, and aged them: it put a vacancy (neutral, and +2) or a proton at each O, or a hydride beside each metal atom, relaxed, undid that and relaxed again, and kept any form that was over 0.04 eV lower with no O–O or metal–metal bond. A wider search can still find lower ones. A sputtered or ALD film isn't made so, and its structure may differ.", "known_errors": "An initial-state shift can have the wrong sign beside a defect: in our first 450 or so defects, r²SCAN's hole added 0.4 to 1.0 eV at a hydroxyl, and took 0.3 to 1.0 eV from a metal with trapped electrons, 0.2 ± 0.1 from a hydride's metal and 0.1 ± 0.2 from an O beside a vacancy. Beside a charged defect that was alone, with no free carriers, the shifts would be roughly 0.2 eV higher for each positive charge and lower for each negative one, which can be 100% of them, and that isn't added. The few drawn atoms leave the zero of the shifts with a hole unsure by about 0.04 eV, or 8% of a shift of 0.5 eV. In five defects' cells, a cutoff of 600 eV or four k-points moved r²SCAN's shifts by at most 0.01 eV, or 2% of their mean size. Between gases, such shifts were within about 5% of those of PySCF with all electrons, though each metal had only two or three gases. No larger cell was tried, and no second code has repeated a film.", "lab_check": "Against hydroxyls' measured O 1s shifts in eight crystalline hydroxides and oxyhydroxides, r²SCAN's were 14% (0.16 eV) off on average, mostly too small, which passes our bar of 25%. LAK's and HSE06's were 12% off. In amorphous InGaZnO₄, ZnGa₂O₄ and ZnAl₂O₄, seven separations of O 1s from a metal's line, less the same in that metal's own oxide, were 92% (0.23 eV) off in r²SCAN, which misses that bar, though the sources themselves scatter by 0.1 to 0.3 eV. The shifts of metal–metal bonds in GaSe and InSe had the right sign and were 33% too small, but are too few for a test. No shift at a vacancy or a hydride was checked.", "series": "XPS shifts: added H atoms in amorphous Ga₂O₃", "cell": {"name": "cell 1, site 178", "atoms_with_no_defect": "Ga72 O108", "side_Å": 12.95, "film's_density_g/cm³": 5.26}, "charge": "−1", "hydrogen_is": "a hydroxyl", "atoms_within_4_Å_of_the_defect_or_described_below,_by_their_numbers_in_this_cell,_xyz_in_Å": "H 180: 0.00 0.00 0.00; O 177: -0.16 0.89 -0.34; Ga 58: 1.50 1.57 -1.13; Ga 35: 0.17 2.48 1.03; O 139: -1.74 -1.96 -0.63; O 114: 1.94 1.77 0.73; O 94: 2.61 0.23 -1.78; O 157: 0.36 -1.47 -2.81; O 133: -0.32 1.88 2.72; O 178: 0.64 1.49 -2.91; Ga 39: -1.21 -2.30 -2.43; Ga 19: -3.32 -1.10 -1.09; Ga 40: -1.64 3.27 -0.46; Ga 6: 1.43 -0.06 -3.46; O 136: -2.53 -0.86 -2.75; O 140: -2.20 2.48 -2.13; O 174: -3.01 0.79 2.43; O 73: -0.07 -3.82 1.08; Ga 2: -1.70 -3.59 0.23", "about_this_form": ["Its H is bonded as at charge +1, and metals nearby trap the two further electrons. Except in Ga-rich films with no In, such forms nearly always lie over their site's form at +1 in HSE06, even with the Fermi level at the conduction edge."], "atoms": [{"line": "O 1s of atom 177", "is": "a hydroxyl's O", "neighbours_(and_how_many_O_each_metal_has)": "Ga at 1.96 Å (5 O), Ga at 2.12 Å (4 O); H at 0.967 Å", "from_the_defect_Å": 0.97, "in_the_perfect_film": "Ga at 1.80 Å (4 O), Ga at 1.88 Å (5 O), Ga at 2.02 Å (5 O)", "moved_from_there_Å": 1.46, "initial-state_shift_in_r²SCAN_eV": -0.39, "of_which_the_change_from_the_perfect_film_eV": -0.24, "shift_with_the_hole_eV": {"r²SCAN": 0.09, "LAK": 0.18, "HSE06": 0.07}}, {"line": "Ga 2p of atom 40", "is": "a metal with a share of the trapped electrons", "neighbours": "O at 1.91, 1.93 and 2.10 Å; nearest metal Ga at 2.48 Å", "from_the_defect_Å": 3.69, "in_the_perfect_film": "O at 1.80, 1.86, 1.87 and 1.93 Å; nearest metal Ga at 2.80 Å", "moved_from_there_Å": 0.23, "s_electrons_gained_in_r²SCAN": 0.18, "initial-state_shift_in_r²SCAN_eV": -0.22, "of_which_the_change_from_the_perfect_film_eV": -0.35, "shift_with_the_hole_eV": {"r²SCAN": -0.63, "LAK": -0.62, "HSE06": -0.7}}, {"line": "Ga 2p of atom 35", "is": "a metal with a share of the trapped electrons", "neighbours": "O at 1.85, 1.93, 2.04 and 2.12 Å; nearest metal Ga at 2.48 Å", "from_the_defect_Å": 2.69, "in_the_perfect_film": "O at 1.82, 1.85, 1.88, 1.88 and 2.23 Å; nearest metal Ga at 2.79 Å", "moved_from_there_Å": 0.68, "s_electrons_gained_in_r²SCAN": 0.05, "initial-state_shift_in_r²SCAN_eV": -0.2, "of_which_the_change_from_the_perfect_film_eV": 0.05, "shift_with_the_hole_eV": {"r²SCAN": -0.6, "LAK": -0.61, "HSE06": -0.67}}], "other_atoms_within_4_Å": {"columns": "the atom (and its neighbours), its distance from the defect in Å, its initial-state shift in r²SCAN, and the change in that from the perfect film, in eV", "rows": ["Ga 58 (5 O) 2.45 -0.36 -0.25", "O 139 (Ga3) 2.70 0.06 0.12", "O 114 (Ga3) 2.73 -0.59 -0.48", "O 94 (Ga3) 3.17 -0.25 -0.04", "O 157 (Ga3) 3.19 -0.05 0.14", "O 133 (Ga3) 3.32 -0.17 -0.13", "O 178 (Ga3) 3.33 -0.27 -0.13", "Ga 39 (5 O) 3.56 -0.01 0.11", "Ga 19 (4 O) 3.66 0.10 0.04", "Ga 6 (5 O) 3.75 0.00 0.12", "O 136 (Ga3) 3.84 -0.19 0.04", "O 140 (Ga3) 3.94 -0.23 -0.12", "O 174 (Ga3) 3.95 0.60 0.01", "O 73 (Ga3) 3.97 0.17 0.04", "Ga 2 (5 O) 3.98 -0.46 0.01"]}, "initial-state_shifts_in_r²SCAN_of_the_cell's_107_O_other_than_a_hydroxyl's": {"mean_change_from_the_perfect_film_of_the_10_within_4_Å_eV": -0.05, "greatest_eV": {"here": 0.75, "at_the_same_sites_in_the_perfect_film": 0.75}, "number_over_+0.8_eV": {"here": 0, "at_the_same_sites_in_the_perfect_film": 0}}, "rough_addition_to_the_shifts_beside_the_defect_if_it_were_alone,_with_no_background_or_free_carriers,_as_a_point_charge_in_the_film's_calculated_static_permittivity_eV": -0.24, "mean_seconds_for_one_hole_on_16_vCPUs,_with_the_last_two_starting_from_r²SCAN's_orbitals": {"the start in PBEsol": 279, "r²SCAN": 336, "LAK": 365, "HSE06": 2360}, "run_times": ["r²SCAN ground state, with core levels and field gradients, in VASP, 2 runs (180 to 181 atoms): 492 to 771 s each on 16 vCPUs (AMD EPYC).", "single points with a core hole in r²SCAN, then LAK, then HSE06, in VASP, 3 runs (181 atoms): 3,111 to 3,689 s each on 16 vCPUs (AMD EPYC, Intel Xeon).", "LAK ground state, with core levels and field gradients, in VASP (181 atoms): 914 s on 16 vCPUs (AMD EPYC).", "HSE06 ground state, with core levels and field gradients, in VASP (181 atoms): 3,313 s on 16 vCPUs (AMD EPYC)."]}